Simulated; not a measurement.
{"formula": "Sc2Mn3", "space_group": "Cmce", "property": "magnetic moments under pressure", "method": {"name": "r²SCAN, from cells of slightly less and more volume with the shape and atoms relaxed, at 0 K", "program": "dft", "known_error": "In our tests of r²SCAN on three strongly magnetic metals, the net moment's fall with pressure was within 12% of the measured one in two of them, but three times too small in YFe₂, and in 29 crystals whose d ln m/d ln V was 1 or more, another meta-GGA found no magnetic order in half, and typically differed by a factor of two in the rest."}, "notes": ["r²SCAN can give V, Cr or Mn moments that are too large, or that the real metal lacks, and may then make it far too soft. In one test, on ten metals in which a third or more of the atoms were of those elements and had at least 1 μB, three bulk moduli were 24 to 43% below the measured ones, and the rest within 18%.", "The remaining notes are on the crystal's structure and ground state.", "r²SCAN can give a metal moments that are too large, or that the real one lacks, and can choose the wrong order.", "r²SCAN's large moments on Mn made several metals' volumes over 5% too large in our tests."], "values": {"log_moment_slope_with_log_volume": 1.12, "hydrostatic_bulk_modulus_GPa": 56.6}, "structure": {"cell": {"a": 5.444, "b": 9.336, "c": 7.208}, "sites": [["Sc", "8f", 0, 0.1615, 0.402], ["Mn", "4a", 0, 0, 0], ["Mn", "8e", 0.25, 0.4085, 0.25]], "relaxed_in": "r²SCAN", "starting_structure": "a guess, made by putting other elements into a known structure and scaling its cell"}, "ground_state": {"method": "r²SCAN", "program": "dft", "energy_above_hull_meV_per_atom": 150, "magnetic_order": "antiferromagnetic"}, "notes_on_the_results": {"notes": ["With 2% less and more volume (steps of 0.02 in ln V), and the shape and atoms relaxed, in the same magnetic order, the pressure changes by +1.18 and −1.08 GPa, which is a bulk modulus of 56.6 GPa. Each 1% of volume changes a by 0.26%, b by 0.39% and c by 0.35%.", "The integral of the spin density's size, which is 2.29 μB per atom, changes by −2.26% when squeezed and by +2.20% when stretched, so d ln m/d ln V is 1.12."]}, "run_times": {"this_property": ["r²SCAN relaxation in a fixed cell, 6 runs (20 atoms, 240 k-points, spin-polarised): from 45 s (1 step) to 98 s (3 steps) on 16 vCPUs, summing to 6.6 min."]}}